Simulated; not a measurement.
{"formula": "CaPt2In7", "space_group": "I4/mmm", "property": "orbital make-up of the electronic states", "method": {"name": "r²SCAN, with Löwdin's projections of the states", "program": "our DFT code", "known_error": "In our tests on 61 crystals, our DFT code and VASP agreed within 0.05 eV on a centre and 1 point on a share nine times in ten, but another choice of orbitals often changes a share by 10 to 60% of itself, and typically moves a centre by 0.1 eV, or by 0.3 for an early metal's d and 0.7 for a metal's p."}, "notes": ["Our DFT code projects the states on free atoms' orbitals, made orthogonal by Löwdin's method, and our own script averages over energy, so counts and shares are approximate.", "A shell's centre is the mean energy of the middle 80% of its filled states, over all its element's atoms, and its marks are the means around their 10% and 90% points. Its count includes its share of the bonds, so a formally empty shell has one too.", "Energies are from the Fermi level, and states are counted down to −12 eV, or −17 for In 5s and In 5p. A shell may have gaps between its marks, so its centre is a mean and needn't be a level. Weight in a distant band can pull a mark far out, and the centre too.", "Densities of states are of both spins, and are converged to about 5%, except beside narrow peaks and in dips. Those at the Fermi level are averaged over about 0.1 eV, so beside a steep edge they take in its tail.", "The rest of the states lies in shells that aren't named, such as most elements' outer s, or in no orbital, as between the atoms. Most metals' empty p shells aren't projected on, so their neighbours' counts and shares take in part of that weight.", "The empty d shell of Ca is projected on for the shares, and not for the counts.", "The d shell of Ca is wide enough to take in part of the neighbours' states, so its weight at the Fermi level can be too high.", "These states are calculated without spin–orbit coupling, which would split In 5p and Pt 5d."], "values": {"filled_shells": {"Pt 5d": {"electrons_per_atom": 9.0, "centre_eV": -3.53, "lower_mark_eV": -5.0, "upper_mark_eV": -2.1}, "In 5s": {"electrons_per_atom": 1.2, "centre_eV": -5.58, "lower_mark_eV": -8.6, "upper_mark_eV": -1.5}, "In 5p": {"electrons_per_atom": 2.0, "centre_eV": -3.25, "lower_mark_eV": -7.4, "upper_mark_eV": -0.5}}, "states_at_the_fermi_level_per_eV_per_atom": 0.3, "mean_states_per_eV_per_atom_in_ranges_from_the_fermi_level": {"−1.5 to 0 eV": 0.43, "−0.3 to 0 eV": 0.34, "0 to 0.3 eV": 0.32, "0 to 1.5 eV": 0.32}, "shares_at_the_fermi_level_percent": {"In 5p": 61, "In 5s": 13, "Ca 3d": 11, "Pt 5d": 10, "the rest": 5}, "states_at_the_fermi_level_per_eV_per_atom_of_its_element": {"Ca 3d": 0.33, "Pt 5d": 0.15, "In 5s": 0.056, "In 5p": 0.26}}, "structure": {"cell": {"a": 4.623, "c": 21.673}, "sites": [["Ca", "2a", 0, 0, 0], ["Pt", "4e", 0, 0, 0.175], ["In", "2b", 0, 0, 0.5], ["In", "4d", 0, 0.5, 0.25], ["In", "8g", 0, 0.5, 0.1062]], "relaxed_in": "r²SCAN", "starting_structure": "a calculated one, made by putting other elements into a structure from the Materials Project or the Crystallography Open Database and relaxing it with the learned potential PET-OMat"}, "ground_state": {"method": "r²SCAN", "program": "our DFT code", "energy_above_hull_meV_per_atom": 5, "magnetic_order": "none"}, "notes_on_the_results": {"notes": ["Within 1.5 eV of the Fermi level the density of states, per eV and atom and averaged over about 0.1 eV, is highest (0.49) at the lower end of that range. Within 1.5 eV of the Fermi level it is lowest (0.24) at +0.45 eV."]}, "run_times": {"this_property": ["Our DFT code, r²SCAN single point with density of states, 2 runs (10 atoms, 8×8×8 k-mesh, 15×15×15 k-mesh for the density of states): 33 to 34 s each on 16 vCPUs (AMD EPYC).", "Of these, the runs added for the analysis of the shells (methods run: r²SCAN) used 9.1 vCPU-minutes.", "Of these, the runs added for the analysis of the Fermi level (methods run: r²SCAN) used 8.8 vCPU-minutes.", "A calculation may also rest on runs that weren't added for it."]}}